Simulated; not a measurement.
{"formula": "Cs2TiO(P2O7)", "space_group": "P2_12_12_1", "property": "elastic stiffness", "method": {"name": "r²SCAN, from the stresses under strains of about 1% with the atoms relaxed, at 0 K", "program": "dft", "known_error": "In our tests of r²SCAN on semiconductors and insulators without moments, the bulk modulus was typically 6% from the measured one (167 crystals), and the shear modulus 4%, mostly too high (57)."}, "notes": ["The constants are the independent ones, in Voigt's notation, with x along a and y in the plane of a and b.", "The first three moduli are a polycrystal's, as Hill's means of Reuss's and Voigt's bounds, and they give the sound speeds and the Debye temperature. The hydrostatic bulk modulus is a single crystal's, in the limit of zero pressure. The minimum conductivity is Cahill's estimate of what vibrations alone would carry in the same solid fully disordered, at high temperature, and isn't the crystal's.", "An elastically stable crystal can still have unstable vibrations.", "The remaining notes are on the crystal's structure and ground state.", "In a wide-gap oxide of Ti, V, Nb, Ta, Mo or W, the gap in r²SCAN is typically 0 to 15% below the measured edge of absorption, by our tests."], "values": {"bulk_modulus_GPa": 29.3, "shear_modulus_GPa": 16.2, "young_modulus_GPa": 41.0, "poisson_ratio": 0.27, "elastically_stable": true, "elastic_constants_GPa": {"C11": 66.5, "C12": 18.4, "C13": 16.4, "C22": 54.0, "C23": 23.7, "C33": 34.6, "C44": 16.3, "C55": 11.6, "C66": 27.3}, "density_g_per_cm3": 3.58, "hydrostatic_bulk_modulus_GPa": 28.3, "bulk_modulus_bounds_GPa": [28.3, 30.2], "shear_modulus_bounds_GPa": [14.9, 17.5], "universal_anisotropy_index": 0.94, "bulk_over_shear_modulus": 1.81, "young_moduli_along_x_y_z_GPa": [57.4, 36.9, 23.0], "linear_compressibilities_along_x_y_z_per_TPa": [8.13, 6.8, 20.4], "longitudinal_sound_speed_km_per_s": 3.77, "transverse_sound_speed_km_per_s": 2.13, "mean_sound_speed_km_per_s": 2.37, "debye_temperature_K": 269, "minimum_lattice_thermal_conductivity_W_per_m_K": 0.65}, "structure": {"cell": {"a": 7.249, "b": 9.374, "c": 13.756}, "sites": [["Cs", "4a", 0.2252, 0.113, 0.4167], ["Cs", "4a", 0.2309, 0.6574, 0.5989], ["Ti", "4a", 0.2479, 0.7526, 0.1991], ["P", "4a", 0.0192, 0.5284, 0.3436], ["P", "4a", 0.0798, 0.4967, 0.8386], ["O", "4a", 0.0267, 0.4219, 0.9297], ["O", "4a", 0.0262, 0.1335, 0.6844], ["O", "4a", 0.0449, 0.0581, 0.0558], ["O", "4a", 0.0601, 0.6648, 0.2852], ["O", "4a", 0.0833, 0.4012, 0.7476], ["O", "4a", 0.1078, 0.9326, 0.2175], ["O", "4a", 0.1919, 0.6954, 0.0897], ["O", "4a", 0.2113, 0.4404, 0.3467]], "relaxed_in": "r²SCAN", "starting_structure": "a measured one from the Crystallography Open Database"}, "ground_state": {"method": "r²SCAN", "program": "dft", "energy_above_hull_meV_per_atom": 5, "magnetic_order": "none"}, "run_times": {"this_property": ["r²SCAN relaxation in a fixed cell for the elastic constants, 7 runs (52 atoms, 24 k-points): from 46 s to 3.1 min (both of those: 7 steps) on 16 vCPUs, summing to 13 min."]}}